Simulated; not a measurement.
{"property": "hyperfine couplings of a paramagnetic defect, as ESR and ENDOR would see them", "host": "rutile SnO₂", "formula": "SnO2", "defect": "N on a site of O next to an interstitial H", "symbol": "N_O–H_i", "charge": 1, "spin_S": "1/2", "method": "Every coupling is calculated by DFT, and not measured, in the plane-wave PAW program VASP 6.6.1 (a patched build), with the tensors as in Szász, Hornos, Marsman and Gali (Phys. Rev. B 88, 075202). Each is under its method's name: the screened hybrid HSE06; DD-PBE0, an unscreened hybrid with a share of 1/ε∞ = 0.243 of exact exchange (with ε∞ from r²SCAN in our DFT code); the meta-GGA r²SCAN; or the GGA PBEsol. With less exact exchange a trapped carrier tends to spread further. The cell has 120 sites, on r²SCAN's lattice from our DFT code, with the Γ point alone, a cutoff of 400 eV and the PAW files H, N, O and Sn_d_GW. The starting structure and the spin came from an earlier search over sites, shapes and spins, in r²SCAN and HSE06 in our DFT code. HSE06 relaxed it at that spin, aiming at forces under 0.05 eV/Å. Each method was then made self-consistent at that one structure and spin, from HSE06's orbitals. The contact term includes VASP's perturbative term for the core's polarisation at N and O, which VASP finds with a GGA's potential in every method. It leaves out the frozen core's polarisation at Sn. The calculation is scalar-relativistic, with no spin–orbit coupling, and so has no g shift and no orbital term. It has no vibrations either. Nuclear spins, moments and abundances are from EasySpin's table, after Stone (IAEA INDC(NDS)-0658 and 0650).", "lab_check": "For nuclei other than transition-metal guests' own, the method passed its check against 73 measured couplings of 45 centres: HSE06's median error in a coupling's size was 7%, with 65 within 30%. DD-PBE0's was 7%, r²SCAN's 10% and PBEsol's 19%. HSE06's median error in 16 measured quadrupole couplings' sizes was 8%, and 58 of 71 centres had the point group of their source's model. Signs weren't checked, and many of the measured values were read from abstracts or from others' tables. Another 8 measured centres have no finished calculation.", "known_error": "In tests in HSE06 on a few centres, the largest coupling of the atom with the most spin changed by up to 7% in a cell twice as large (5 centres, in SiC, AlN, Si₃N₄ and HfO₂), by up to 3% with a higher cutoff and finer grids (9 centres), and by under 1% when relaxed further (10). In the first two of those tests, weaker couplings changed by up to 11% and 6%. All of those were at the Γ point. For five more centres in smaller cells of InGaZnO₄, In₂O₃ and ZnO, three of them at a mean-value point, the higher cutoff and finer grids changed none by over 4%. In narrower gaps the spin reaches further, and the errors are larger: for Se⁺ in Si, in PBEsol, 512 sites on a mesh changed the nearest Si's coupling by about 20%, and a weaker one by over a factor of two. Each PAW file was tested on a few small radicals or free ions, against all-electron X2C in PySCF in the same functional, with the coupling's operator by our own code. Each isotope below has VASP's error in a for the worst test with s-like spin, and for the worst with pure p or d spin, whose a comes from polarisation alone, where there was such a test. Those errors are percentages of the all-electron HSE06 value, and a positive one lies on the side away from zero. With p or d spin, much of r²SCAN's and PBEsol's difference from HSE06 in a is this error in the core's treatment, so b and the atoms' spins compare the functionals more fairly. The field gradients weren't tested in that way. Quadrupole couplings of B, Zn, Ga, Ge and In may be somewhat off. Searching 61 defects again, with three times the random moves, found a lower state at 7 of their 183 stable charges (4%).", "definitions": "Couplings are for H = S·A·I, with the state's whole spin S, and include the sign of the isotope's magnetic moment. The isotropic part a is the contact term. The axial part b is half of the dipolar principal value of largest size, so an axial tensor has a + 2b along its axis and a − b across it. At g = 2, 28.0 MHz splits a line by 1 mT. Vzz is the electric field gradient's principal value of largest size, and η is |Vxx − Vyy|/|Vzz|. In the methods other than HSE06, b and Vzz are from the principal values whose axes lie nearest to HSE06's. An atom's spin is the net spin, in electrons, of all the space that is nearer to it than to any other atom, so a vacancy's is shared among its neighbours. The parts by angular momentum are those within its PAW sphere, which misses much of a diffuse orbital and can take in some of a neighbour's. Places are in Å from the defect's middle. They and the axes are in the Cartesian frame of the primitive cell below. A small v is a vacancy.", "notes": ["The search met a lower state, at this charge or another, in which the host had rearranged further or another defect had formed. That state wasn't taken as a start."], "structure_in_HSE06": {"in_words": "One H lies between the sites, with 1 O at 0.98 Å. One N lies on a 3-fold site of O, with 3 Sn at 2.10 to 2.13 Å and 1 O at 2.72 Å. Those two atoms are 3.05 Å apart.", "atoms_as_element_x_y_z_spin": ["H 0.55 -1.42 0.00 0.00", "N -0.55 1.42 0.00 0.94", "O 1.18 -0.67 0.00 0.00", "Sn 0.32 0.53 1.68 -0.01", "Sn 0.32 0.53 -1.69 -0.01", "O -0.48 -3.25 0.00 0.00", "Sn -2.06 2.92 0.00 0.00", "O -1.09 -0.97 1.58 0.01", "O -1.09 -0.97 -1.58 0.01", "Sn 2.90 -1.99 0.00 0.00", "O 1.86 -2.83 1.58 0.00", "O 1.86 -2.83 -1.58 0.00", "Sn -2.08 -1.91 0.00 0.00"]}, "spin_on_all_atoms_by_element": {"HSE06": {"H": 0.0, "N": 0.94, "O": 0.08, "Sn": -0.02}, "DD-PBE0": {"H": 0.0, "N": 0.94, "O": 0.08, "Sn": -0.02}, "r²SCAN": {"H": 0.0, "N": 0.92, "O": 0.1, "Sn": -0.02}, "PBEsol": {"H": 0.0, "N": 0.85, "O": 0.17, "Sn": -0.02}}, "isotopes": {"¹⁴N": {"I": "1", "γ/2π_MHz/T": 3.078, "Q_barn": 0.02044, "natural_abundance_percent": 99.632, "tests_on_radicals": {"with s-like spin": {"all_electron_a_in_HSE06_MHz": 127, "VASP's_error_percent": {"HSE06": 2, "r²SCAN": 13, "PBEsol": 5}}, "with pure p spin": {"all_electron_a_in_HSE06_MHz": 26.2, "VASP's_error_percent": {"HSE06": 6, "r²SCAN": 67, "PBEsol": 22}}, "VASP's_error_in_b_in_HSE06_percent": 3}}, "¹H": {"I": "1/2", "γ/2π_MHz/T": 42.577, "natural_abundance_percent": 99.9885, "tests_on_radicals": {"with s-like spin": {"all_electron_a_in_HSE06_MHz": 1440, "VASP's_error_percent": {"HSE06": 0, "r²SCAN": 1, "PBEsol": 0}}}}, "¹¹⁹Sn": {"I": "1/2", "γ/2π_MHz/T": -15.966, "natural_abundance_percent": 8.59, "tests_on_radicals": {"with s-like spin": {"all_electron_a_in_HSE06_MHz": -4108, "VASP's_error_percent": {"HSE06": -2, "r²SCAN": -3, "PBEsol": 4}}, "with pure p spin": {"all_electron_a_in_HSE06_MHz": -1134, "VASP's_error_percent": {"HSE06": -9, "r²SCAN": -22, "PBEsol": 8}}, "VASP's_error_in_b_in_HSE06_percent": 0}}, "¹⁷O": {"I": "5/2", "γ/2π_MHz/T": -5.774, "Q_barn": -0.0256, "natural_abundance_percent": 0.038, "tests_on_radicals": {"with s-like spin": {"all_electron_a_in_HSE06_MHz": -275, "VASP's_error_percent": {"HSE06": 3, "r²SCAN": 15, "PBEsol": 6}}, "with pure p spin": {"all_electron_a_in_HSE06_MHz": -58.8, "VASP's_error_percent": {"HSE06": 5, "r²SCAN": 69, "PBEsol": 19}}, "VASP's_error_in_b_in_HSE06_percent": 2}}}, "about_the_shells": "No symmetry was imposed on the runs. The approximate point group has those of the crystal's operations that keep the nearby atoms within 0.07 Å (0.2 Å in a flexible network, if its bonds match), and the main spins and their couplings within 15%, in HSE06 or on a mesh if one was run. Spins and tensors are averaged over it, since the supercell and its k-point often have less symmetry than the defect. Where they split like nuclei by more than that, the group found is too low. A shell is the nuclei of one element that lie about as far from the defect's middle and whose principal values match within about 5% of the largest, by symmetry or by chance. Its values are their mean, and its place, neighbours and axis are those of one of them. Only the defect's own atoms, those with the most spin and the most strongly coupled are given, and none that lies nearly as close to the defect's image in the next cell. The values are for one frozen structure, whose spin can be gathered on fewer atoms than ESR finds. A real centre that hops or tunnels between like distortions shows their average, and one on another of the host's sites may differ.", "approximate_point_group": "Cs", "shells": [{"nucleus": "¹⁴N", "count": 1, "role": "the defect's own and the one with the most spin in HSE06", "place_Å": "-0.55 1.42 0.00", "neighbours": "3 Sn at 2.10 to 2.13 Å", "spin_on_each_atom": {"HSE06": 0.937, "DD-PBE0": 0.936, "r²SCAN": 0.918, "PBEsol": 0.849}, "spin_in_its_sphere_in_HSE06": {"s": 0.023, "p": 0.59}, "isotropic_a_MHz": {"HSE06": 31.9, "DD-PBE0": 31.6, "r²SCAN": 59.8, "PBEsol": 23.8}, "core's_part_of_a_in_HSE06_MHz": -43.1, "axial_b_MHz": {"HSE06": 41.7, "DD-PBE0": 41.7, "r²SCAN": 41.5, "PBEsol": 37.6}, "principal_values_in_HSE06_MHz": [115, -9.96, -9.53], "axis_of_b_in_HSE06": "0.70 0.71 0.00", "quadrupole_coupling_eQVzz/h_MHz": {"HSE06": 4.13, "DD-PBE0": 4.13, "r²SCAN": 4.03, "PBEsol": 3.38}, "η_in_HSE06": 0.04}, {"nucleus": "¹H", "count": 1, "role": "the defect's own", "place_Å": "0.55 -1.42 0.00", "from_the_nearest_atom_with_the_most_spin_Å": 3.05, "neighbours": "1 O at 0.98 Å", "spin_on_each_atom": {"HSE06": 0.0, "DD-PBE0": 0.0, "r²SCAN": 0.0, "PBEsol": 0.0}, "isotropic_a_MHz": {"HSE06": 0.65, "DD-PBE0": 0.66, "r²SCAN": 0.71, "PBEsol": 0.66}, "axial_b_MHz": {"HSE06": 2.49, "DD-PBE0": 2.49, "r²SCAN": 2.43, "PBEsol": 2.27}, "principal_values_in_HSE06_MHz": [5.63, -2.01, -1.66], "axis_of_b_in_HSE06": "-0.44 0.90 0.00"}, {"nucleus": "¹¹⁹Sn", "count": 2, "place_Å": "0.32 0.53 1.68", "from_the_nearest_atom_with_the_most_spin_Å": 2.1, "neighbours": "5 O at 2.02 to 2.24 Å and 1 N at 2.10 Å", "spin_on_each_atom": {"HSE06": -0.006, "DD-PBE0": -0.006, "r²SCAN": -0.007, "PBEsol": -0.005}, "spin_in_its_sphere_in_HSE06": {"s": -0.009, "p": -0.009, "d": 0.003, "f": 0.004}, "isotropic_a_MHz": {"HSE06": 407, "DD-PBE0": 403, "r²SCAN": 432, "PBEsol": 401}, "axial_b_MHz": {"HSE06": 10.1, "DD-PBE0": 10.0, "r²SCAN": 10.9, "PBEsol": 7.84}, "principal_values_in_HSE06_MHz": [427, 397, 397], "axis_of_b_in_HSE06": "0.40 -0.44 0.80"}, {"nucleus": "¹¹⁹Sn", "count": 1, "place_Å": "-2.07 2.92 0.00", "from_the_nearest_atom_with_the_most_spin_Å": 2.13, "neighbours": "5 O at 2.03 to 2.07 Å and 1 N at 2.13 Å", "spin_on_each_atom": {"HSE06": -0.005, "DD-PBE0": -0.005, "r²SCAN": -0.006, "PBEsol": -0.004}, "spin_in_its_sphere_in_HSE06": {"s": -0.006, "p": -0.008, "d": 0.001, "f": 0.003}, "isotropic_a_MHz": {"HSE06": 266, "DD-PBE0": 263, "r²SCAN": 277, "PBEsol": 262}, "axial_b_MHz": {"HSE06": 8.66, "DD-PBE0": 8.6, "r²SCAN": 9.49, "PBEsol": 6.72}, "principal_values_in_HSE06_MHz": [283, 258, 256], "axis_of_b_in_HSE06": "-0.71 0.71 0.00"}, {"nucleus": "¹⁷O", "count": 2, "place_Å": "-1.09 -0.97 1.58", "from_the_nearest_atom_with_the_most_spin_Å": 2.92, "neighbours": "3 Sn at 2.07 to 2.09 Å and 1 H at 2.32 Å", "spin_on_each_atom": {"HSE06": 0.013, "DD-PBE0": 0.013, "r²SCAN": 0.016, "PBEsol": 0.021}, "spin_in_its_sphere_in_HSE06": {"p": 0.011}, "isotropic_a_MHz": {"HSE06": -3.0, "DD-PBE0": -2.98, "r²SCAN": -3.47, "PBEsol": -1.75}, "core's_part_of_a_in_HSE06_MHz": 1.78, "axial_b_MHz": {"HSE06": -2.66, "DD-PBE0": -2.67, "r²SCAN": -3.13, "PBEsol": -3.75}, "principal_values_in_HSE06_MHz": [-8.32, -0.52, -0.17], "axis_of_b_in_HSE06": "-0.02 0.85 -0.52", "quadrupole_coupling_eQVzz/h_MHz": {"HSE06": 6.45, "DD-PBE0": 6.43, "r²SCAN": 6.17, "PBEsol": 6.22}, "η_in_HSE06": 0.17}, {"nucleus": "¹⁷O", "count": 2, "place_Å": "1.84 1.91 1.58", "from_the_nearest_atom_with_the_most_spin_Å": 2.9, "neighbours": "3 Sn at 2.05 to 2.09 Å", "spin_on_each_atom": {"HSE06": 0.013, "DD-PBE0": 0.013, "r²SCAN": 0.016, "PBEsol": 0.022}, "spin_in_its_sphere_in_HSE06": {"p": 0.011}, "isotropic_a_MHz": {"HSE06": -2.4, "DD-PBE0": -2.37, "r²SCAN": -2.77, "PBEsol": -0.84}, "core's_part_of_a_in_HSE06_MHz": 1.85, "axial_b_MHz": {"HSE06": -2.76, "DD-PBE0": -2.77, "r²SCAN": -3.26, "PBEsol": -4.01}, "principal_values_in_HSE06_MHz": [-7.93, 0.55, 0.17], "axis_of_b_in_HSE06": "0.84 -0.01 0.55", "quadrupole_coupling_eQVzz/h_MHz": {"HSE06": 6.57, "DD-PBE0": 6.55, "r²SCAN": 6.28, "PBEsol": 6.35}, "η_in_HSE06": 0.23}, {"nucleus": "¹⁷O", "count": 1, "place_Å": "1.18 -0.67 0.00", "from_the_nearest_atom_with_the_most_spin_Å": 2.72, "neighbours": "1 H at 0.98 Å and 3 Sn at 2.16 to 2.24 Å", "spin_on_each_atom": {"HSE06": -0.004, "DD-PBE0": -0.004, "r²SCAN": -0.004, "PBEsol": -0.004}, "spin_in_its_sphere_in_HSE06": {"s": -0.001, "p": -0.003}, "isotropic_a_MHz": {"HSE06": 5.37, "DD-PBE0": 5.34, "r²SCAN": 5.81, "PBEsol": 5.06}, "core's_part_of_a_in_HSE06_MHz": -0.51, "axial_b_MHz": {"HSE06": -0.38, "DD-PBE0": -0.38, "r²SCAN": -0.42, "PBEsol": -0.43}, "principal_values_in_HSE06_MHz": [5.95, 5.54, 4.6], "axis_of_b_in_HSE06": "1.00 0.01 0.00", "quadrupole_coupling_eQVzz/h_MHz": {"HSE06": -4.77, "DD-PBE0": -4.78, "r²SCAN": -4.87, "PBEsol": -4.24}, "η_in_HSE06": 0.29}, {"nucleus": "¹⁷O", "count": 2, "place_Å": "-2.94 1.95 1.61", "from_the_nearest_atom_with_the_most_spin_Å": 2.93, "neighbours": "3 Sn at 2.06 to 2.07 Å", "spin_on_each_atom": {"HSE06": 0.006, "DD-PBE0": 0.006, "r²SCAN": 0.008, "PBEsol": 0.014}, "spin_in_its_sphere_in_HSE06": {"p": 0.005}, "isotropic_a_MHz": {"HSE06": -0.32, "DD-PBE0": -0.3, "r²SCAN": -0.52, "PBEsol": -0.09}, "core's_part_of_a_in_HSE06_MHz": 0.93, "axial_b_MHz": {"HSE06": -1.61, "DD-PBE0": -1.62, "r²SCAN": -1.99, "PBEsol": -2.83}, "principal_values_in_HSE06_MHz": [-3.54, 1.46, 1.13], "axis_of_b_in_HSE06": "0.70 -0.46 -0.54", "quadrupole_coupling_eQVzz/h_MHz": {"HSE06": 6.43, "DD-PBE0": 6.41, "r²SCAN": 6.13, "PBEsol": 6.18}, "η_in_HSE06": 0.12}], "agreement_between_methods": {"about": "Each is against HSE06. The overlap is 1 − Σ|s − s′|/Σ(|s| + |s′|) over all atoms, and is 1 where their spins are the same. The counts and the mean are over the shells above that have a principal value of 5 MHz or more in HSE06, and the mean is of the changes' sizes, in the principal value whose axis lies nearest to that of HSE06's largest. DD-PBE0 has nearly HSE06's share of exact exchange in this host, so their agreement is little test.", "DD-PBE0": {"overlap_of_the_atoms'_spins": 1.0, "shells_with_the_same_sign_of_a": "7 of 7", "same_strongest_shell": true, "mean_change_in_the_largest_principal_value_percent": 0}, "r²SCAN": {"overlap_of_the_atoms'_spins": 0.98, "shells_with_the_same_sign_of_a": "7 of 7", "same_strongest_shell": true, "mean_change_in_the_largest_principal_value_percent": 11}, "PBEsol": {"overlap_of_the_atoms'_spins": 0.92, "shells_with_the_same_sign_of_a": "7 of 7", "same_strongest_shell": true, "mean_change_in_the_largest_principal_value_percent": 8}}, "host_crystal": {"space_group": "P4_2/mnm", "primitive_cell_Å": ["0.0000 0.0000 3.2007", "4.7596 0.0000 0.0000", "0.0000 4.7596 0.0000"], "supercell_matrix": [[-2, 2, -1], [2, -1, -2], [-2, -2, 1]], "nearest_image_Å": 12.4}, "run_times": ["a rough start in PBEsol or PBEsol+U, an HSE06 relaxation, and the couplings in HSE06 and then in the three other methods, in VASP (121 atoms): 11,639 s on 16 vCPUs (AMD EPYC)."]}